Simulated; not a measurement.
{"formula": "Ca2GeO4", "space_group": "I4/mmm", "property": "surface energy and band edges", "of": {"face": "(0 0 1)", "termination": "O, with Ca at 0.18 Å beneath it as cut"}, "method": {"name": "r²SCAN on a slab, with HSE06 for the band edges that are marked so", "program": "dft", "known_error": "In our tests on ten faces, ionisation energies were on average 0.4 eV off in HSE06 and 0.8 in r²SCAN, and up to 1.1 and 1.7 too low (MgO), and seven faces' affinities 0.3 and 0.4 eV off on average, and up to 0.9 and 1.2; the surface energy is untested."}, "notes": ["The band edges are the crystal's own, and leave out the face's states in the gap.", "The cut breaks 14.4 Ca–O (2.26 Å) bonds per nm², for the two new faces together.", "The slab is bare and stoichiometric. A learned potential (PET-OMat) chose its cut and starting positions, from which r²SCAN relaxed it, with its middle held. A reconstruction may have been missed.", "The remaining notes are on the crystal's structure and ground state.", "A real form can lie above another if it is made at high pressure or temperature. DFT can also misrank two forms, as r²SCAN puts rutile above anatase, and hcp Co above bcc.", "The gap in r²SCAN is typically 20 to 30% too narrow, by our tests."], "caution": "Some of these results are doubtful; see the notes after them.", "structure": {"cell": {"a": 3.73, "c": 11.706}, "sites": [["Ca", "4e", 0, 0, 0.3543], ["Ge", "2a", 0, 0, 0], ["O", "4c", 0, 0.5, 0], ["O", "4e", 0, 0, 0.1614]], "relaxed_in": "r²SCAN", "starting_structure": "a calculated one from the Materials Project", "slab": {"atoms": 28, "thickness_A": 23.4, "surface_cell": {"a": 3.73, "b": 3.73, "gamma": 90.0}}}, "values": {"surface_energy_J_per_m2": 0.99, "ionisation_energy_eV": 4.62, "electron_affinity_eV": 0.59, "ionisation_energy_hse06_eV": 5.32, "electron_affinity_hse06_eV": 0.24, "gap_at_face_eV": 3.64, "empty_surface_states_below_conduction_bottom_eV": 0.39, "tensile_surface_stress_averaged_over_directions_N_per_m": 1.7, "outer_atoms_move_out_from_slab_middle_A": {"O": 0.0}}, "ground_state": {"method": "r²SCAN", "program": "dft", "energy_above_hull_meV_per_atom": 99, "magnetic_order": "none"}, "notes_on_the_results": {"notes": ["The lowest of the face's empty states lies only 0.98 eV under the vacuum level, and so may reach well outside the face.", "The remaining notes are on the crystal's structure and ground state.", "The crystal lies 99 meV per atom above another structure of this formula, a measured one (COD 2104154) in space group Pnma."]}, "run_times": {"this_property": ["The learned potential PET-OMat, first guess at the structure, which DFT may not use (7 atoms): 10 s on 4 vCPUs (AMD EPYC).", "The learned potential PET-OMat, screening and relaxations of candidate slabs, 3 runs (at most 128 atoms): from 61 s (1 face) to 8.7 min (13 faces) on 16 vCPUs, summing to 11 min.", "r²SCAN relaxation in a fixed cell (21 atoms, 25 k-points, cell with vacuum, 4 steps): 11 s on 4 vCPUs (AMD EPYC).", "r²SCAN relaxation in a fixed cell, 5 runs (cell with vacuum): from 5 s (28 atoms, 25 k-points, 2 steps) to 49 s (84 atoms, 9 k-points, 9 steps) on 16 vCPUs (AMD EPYC), summing to 2.5 min.", "r²SCAN single point, 9 runs: from 5 s (7 atoms, 180 k-points) to 47 s (42 atoms, 16 k-points, cell with vacuum) on 4 vCPUs (AMD EPYC), summing to 2.4 min.", "r²SCAN single point, 2 runs (12 k-points, cell with vacuum): 22 s (56 atoms) and 33 s (84 atoms) on 16 vCPUs (AMD EPYC).", "r²SCAN single point with band energies, 3 runs (cell with vacuum): from 14 s (28 atoms, 36 k-points, bands at 23 k-points) to 95 s (84 atoms, 12 k-points, bands at 20 k-points) on 16 vCPUs (AMD EPYC), summing to 2.8 min.", "r²SCAN single point with band energies, 2 runs (7 atoms, bands at 1 k-point): 4 s (75 k-points) and 5 s (147 k-points) on 4 vCPUs (AMD EPYC).", "HSE06 single point with band energies (7 atoms, 75 k-points, bands at 3 k-points): 8 s on 16 vCPUs (AMD EPYC).", "HSE06 single point, 2 runs (cell with vacuum): 43 s (21 atoms, 16 k-points) and 2.3 min (28 atoms, 9 k-points) on 16 vCPUs (AMD EPYC).", "Together these used 5.7 vCPU-hours.", "These runs were for 3 cuts of its faces together."]}}